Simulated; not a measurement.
{"formula": "FeAm2SbO7", "space_group": "Imma", "property": "band gap", "method": {"name": "HSE06, without phonons or spin–orbit coupling", "program": "our DFT code", "known_error": "We have no test on such magnets, and in our tests on four magnetic dioxides of actinides HSE06 missed the measured gap by 0.3 eV on average."}, "notes": ["With americium this gap may depend on the code: in our one test, of its diiodide, VASP's was 0.4 eV narrower than our DFT code's.", "HSE06 can hold up moments and open a false gap in a compound that is really a metal, as many with one d electron or a mixed valence are.", "HSE06 with spin–orbit coupling isn't set up here for magnets.", "Spin–orbit coupling, which is left out, splits a partly filled f shell, and may change this gap markedly.", "The remaining notes are on the crystal's structure and ground state.", "Nearly all the compounds of Am from which the hull is built are copies of like elements' compounds, so a missing competing phase is likelier than usual.", "A partly filled 5f shell has several states in r²SCAN, and a calculation can end in one that is up to 0.1 eV per atom above the lowest, with another gap and another ranking of the magnetic orders. In our tests against measurement, r²SCAN bound trivalent americium too weakly, by about 0.8 eV for each Am atom, and tetravalent by 0.4. So it can make americium divalent where it really isn't.", "The ground state's moments on americium are the spins alone, without the orbital moments that spin–orbit coupling brings. In trivalent americium, the usual kind, the orbital moment cancels the spin, so americium may really have no moment.", "r²SCAN puts the filled 5f levels of americium too high and the empty ones too low, so the real gap may be much wider than r²SCAN's, as it was by 1.5 to 2 eV in our tests of three dioxides.", "The ground state's two gaps alone don't show whether spin–orbit coupling has inverted the bands.", "r²SCAN+U can choose the wrong magnetic order, or give one to a crystal that really has none."], "values": {"band_gap_eV": 2.2, "gap_type": "direct", "valence_top_at": "Γ", "conduction_bottom_at": "Γ", "least_direct_gap_eV": 2.2, "band_gap_with_spin_orbit_eV": null, "sizes_of_the_largest_moments_within_atomic_spheres_μB": {"Am": 5.37, "Fe": 4.08}}, "structure": {"cell": {"a": 7.316, "b": 7.433, "c": 10.395}, "sites": [["Fe", "4c", 0.25, 0.25, 0.25], ["Am", "4a", 0, 0, 0], ["Am", "4d", 0.25, 0.25, 0.75], ["Sb", "4b", 0, 0, 0.5], ["O", "4e", 0, 0.25, 0.1648], ["O", "4e", 0, 0.25, 0.5746], ["O", "4e", 0, 0.25, 0.8735], ["O", "16j", 0.1998, 0.0401, 0.3753]], "relaxed_in": "r²SCAN+U (U = 2.5 eV on Fe)", "starting_structure": "a guess, made by putting other elements into another crystal's structure, with its cell estimated from like compounds, by learned potentials and a fit to DFT's volumes"}, "ground_state": {"method": "r²SCAN+U", "program": "our DFT code", "energy_above_hull_meV_per_atom": 0, "band_gap_eV": 0.28, "band_gap_with_spin_orbit_eV": 0.22, "magnetic_order": "ferrimagnetic"}, "notes_on_the_results": {"notes": ["Both edges belong to the majority spin."]}, "run_times": {"this_property": ["Our DFT code, HSE06 single point with band energies, 3 runs (22 atoms, 3×3×3 k-mesh, spin-polarised): from 11 min (bands at 7 k-points) to 18 min (bands at 5 k-points) on 16 vCPUs (Intel Xeon), summing to 41 min.", "Our DFT code, PBEsol+U single point, 2 runs (22 atoms, 2×2×2 k-mesh, spin-polarised): 24 to 36 s each on 4 vCPUs (Intel Xeon).", "Our DFT code, PBEsol+U search for the lowest filling of the orbitals (22 atoms, 2×2×2 k-mesh, spin-polarised, light settings): 63 s on 4 vCPUs (Intel Xeon).", "Together these used 11 vCPU-hours."]}}